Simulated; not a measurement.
{"formula": "C12H12Cl2CuN8O8", "space_group": "C2/m", "property": "band gap", "method": {"name": "HSE06, without phonons or spin–orbit coupling", "program": "dft", "known_error": "In our tests on nine magnetic oxides of copper, HSE06's gap was always wider than the measured one, by 1.4 eV on average."}, "notes": ["The least direct gap is taken within one spin.", "Excitations within a partly filled d shell can absorb light far below this gap.", "Coordinates of k are in the reciprocal axes of the conventional cell.", "The remaining notes are on the crystal's structure and ground state.", "r²SCAN+rVV10 can choose the wrong magnetic order, or give one to a crystal that really has none."], "caution": "The crystal's structure or ground state is in some doubt; see the notes after the results.", "structure": {"cell": {"a": 12.655, "b": 10.387, "c": 7.372, "beta": 117.67}, "sites": [["Cu", "2a", 0, 0, 0], ["C", "8j", 0.0528, 0.2509, 0.2591], ["C", "8j", 0.1114, 0.0691, 0.4207], ["C", "8j", 0.1468, 0.1634, 0.5671], ["O", "4i", 0.406, 0, 0.3165], ["O", "4i", 0.368, 0, -0.03], ["O", "8j", 0.2401, 0.1142, 0.0678], ["N", "8j", 0.0534, 0.1254, 0.229], ["N", "8j", 0.1091, 0.2764, 0.4608], ["H", "8j", 0.0131, 0.3247, 0.1447], ["H", "8j", 0.1143, 0.3641, 0.5262], ["H", "8j", 0.1919, 0.1608, 0.732], ["Cl", "4i", 0.3116, 0, 0.1017]], "relaxed_in": "r²SCAN+rVV10", "starting_structure": "a measured one from the Crystallography Open Database"}, "values": {"band_gap_eV": 2.9, "gap_type": "between opposite spins", "valence_top_at": "zone-boundary point k = (0, 0, 0.5)", "conduction_bottom_at": "zone-boundary point k = (0.5, 0.5, −0.5)", "least_direct_gap_eV": 2.91, "least_direct_gap_at": "zone-boundary point k = (0, 0, 0.5)", "sizes_of_the_largest_moments_within_atomic_spheres_μB": {"Cu": 0.73}}, "ground_state": {"method": "r²SCAN+rVV10", "program": "dft", "energy_above_hull_meV_per_atom": 543, "band_gap_eV": 1.37, "magnetic_order": "ferromagnetic", "kind_of_order_is_decided_in_this_method": false}, "notes_on_the_results": {"notes": ["The valence top is in the majority spin, and the conduction bottom in the other.", "The remaining notes are on the crystal's structure and ground state.", "The crystal's relaxation moved far from the starting structure.", "Its volume ends 7% smaller than in the measured structure from which it began. The calculation leaves out thermal and zero-point expansion.", "The magnetic order is undecided, since the lowest states are too close to rank with confidence. The spins lie 7.4 Å or more apart and hardly couple, so they would be paramagnetic at all but the lowest temperatures."]}, "run_times": {"this_property": ["HSE06 single point with band energies (43 atoms, 18 k-points, bands at 5 k-points, spin-polarised): 53 s on 16 vCPUs (AMD EPYC)."]}}